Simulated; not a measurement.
{"material": "amorphous Si₅₈H₂₂C₁₅N₅ at 1.983 g/cm³", "family": "covalent amorphous films", "design": {"base": "Si", "second": "H", "second_percent": 22, "third": "C", "third_percent": 15, "fourth": "N", "fourth_percent": 5, "packing": 85}, "nominal_atomic_percent": {"C": 15.0, "H": 22.0, "N": 5.0, "Si": 58.0}, "method": "One cell of this glass, which learned potentials quenched from the melt and DFT then relaxed. One cell's values scatter about the glass's. Springs hindered gas molecules from forming while it was hot, and where there is Si they also hinder any O from bonding to C or H. The density is an input. So fast a quench leaves far more dangling bonds than a real film has, and the composition may really crystallise or unmix. VASP then calculated the cells in r²SCAN+rVV10 at one k-point, without spin. A cell counts as relaxed if no force is over 0.15 eV/Å. A learned potential proposes how the ions follow a strain or a field, and directions in which it slides are pinned. That can leave one cell's modulus a fifth too high. The moduli are Voigt's averages, an upper bound. Neighbours are counted within 0.4 Å of the sum of their covalent radii but not across four-membered rings, and their means are over the atoms other than hydrogen. The mean bond length averages each kind of bond's median, and leaves out bonds to hydrogen. The formation energy is from the elements' crystals and molecules, whose runs had their own cutoff and k-meshes, with no correction. The electrons' responses are plain r²SCAN's. The spectrum is of independent electrons on a finer mesh, with the empty bands raised by HSE06's shift. The index is at 633 nm, from ε∞ in a finite field, with that spectrum's dispersion. A defect's absorption can pull a cell's index below √ε∞.", "check_against_measurements": {"summary": "Against measurements on deposited films, at their measured densities, this method's mean error, and its root-mean-square error in a change, were: Young's modulus 15% high and 31% (9 cases, and 4 with no value); index 31% high and 76% (10 cases, and 7 with no value); dielectric constant κ 4% low and 23% (13 cases, and 1 with no value). Over amorphous materials of all sorts, they were 1% high and 2% for 50 bond lengths, and 1% high and 13% for 53 coordination numbers. The index did no better than predicting no change. No formation energy or thermal conductivity was compared.", "properties": {"Young's modulus": {"bar": "missed, with an error in a change of 31%, against a bar of 22% and 143% for predicting no change", "least_change_taken_as_resolved": "37%"}, "dielectric constant κ": {"bar": "missed, with an error in a change of 23%, against a bar of 15% and 40% for predicting no change", "least_change_taken_as_resolved": "27%"}, "mean bond length": {"bar": "missed, with an error in a change of 2.7% among films, against a bar of 2% and 22% for predicting no change", "least_change_taken_as_resolved": "4%"}, "mean coordination number": {"bar": "missed, with an error in a change of 13% (15% among films), against a bar of 10% and 69% for predicting no change", "least_change_taken_as_resolved": "17%"}}, "failed": {"refractive index": "an error in a change of 76%, against a bar of 3.5% and 18% for predicting no change"}}, "caution": "Some of these results are doubtful; see the notes after them.", "atoms_in_the_cell": {"C": 18, "H": 26, "N": 6, "Si": 69}, "density_g_per_cm3": 1.983, "youngs_modulus_gpa": 83.101, "mean_coordination": 3.785, "mean_bond_length_angstrom": 2.176, "formation_energy_ev_per_atom": 0.159, "pressure_gpa": -2.041, "bulk_modulus_gpa": 48.262, "shear_modulus_gpa": 34.254, "failures": [], "structure_from_the_learned_potential": {"cubic_cell_side_angstrom": 12.377, "positions_angstrom": {"C": [[4.597, 0.086, 10.606], [3.752, 11.734, 2.899], [0.79, 1.545, 1.23], [1.794, 10.588, 6.0], [10.968, 7.318, 2.061], [11.813, 9.209, 11.474], [0.894, 10.141, 1.555], [12.292, 10.746, 2.253], [8.613, 3.044, 0.05], [8.6, 8.241, 0.276], [2.082, 6.892, 10.387], [4.771, 0.997, 9.625], [2.573, 9.78, 11.124], [0.93, 10.686, 5.143], [2.608, 11.705, 8.581], [11.423, 1.755, 11.677], [11.567, 7.847, 11.567], [0.518, 1.583, 12.109]], "H": [[6.113, 2.855, 4.45], [2.466, 6.767, 11.407], [7.168, 9.824, 11.031], [1.12, 2.393, 11.681], [5.185, 0.117, 11.52], [11.567, 11.317, 1.669], [4.887, 8.968, 10.323], [8.169, 2.11, 4.751], [1.986, 3.965, 0.697], [2.749, 6.131, 1.262], [1.838, 1.319, 1.426], [10.907, 6.348, 2.563], [3.47, 0.09, 2.146], [0.571, 2.51, 1.687], [2.937, 11.648, 3.619], [12.021, 7.588, 1.991], [9.991, 9.875, 2.253], [1.15, 7.998, 5.213], [2.255, 2.145, 5.886], [0.189, 0.793, 1.739], [3.882, 10.762, 2.422], [6.384, 8.904, 1.765], [3.318, 9.498, 11.882], [4.591, 1.375, 0.841], [1.482, 7.417, 2.916], [1.636, 9.545, 2.087]], "N": [[8.421, 8.111, 3.251], [1.958, 8.892, 8.209], [12.133, 7.249, 8.764], [11.044, 9.103, 4.414], [4.421, 8.481, 9.565], [9.373, 5.817, 12.279]], "Si": [[10.465, 0.069, 11.636], [0.198, 8.666, 7.864], [11.42, 10.643, 8.477], [2.709, 8.489, 9.755], [0.268, 4.541, 9.905], [3.114, 4.683, 1.354], [9.698, 11.28, 6.943], [9.126, 8.084, 9.364], [10.207, 3.421, 2.706], [1.727, 4.921, 4.972], [3.527, 4.155, 3.618], [7.504, 7.918, 1.75], [5.573, 9.62, 4.607], [0.207, 6.794, 10.424], [7.91, 2.544, 10.806], [8.799, 5.74, 8.637], [1.959, 7.158, 4.298], [8.248, 6.898, 11.344], [11.783, 3.995, 4.681], [5.204, 10.214, 6.819], [6.677, 6.001, 9.837], [3.026, 11.49, 10.413], [2.411, 2.584, 7.31], [5.931, 2.459, 9.5], [0.195, 1.917, 8.022], [5.376, 5.685, 3.634], [5.637, 2.279, 1.416], [10.784, 5.777, 5.901], [5.33, 0.138, 6.327], [8.914, 9.075, 6.515], [7.209, 0.667, 2.203], [1.021, 0.003, 11.199], [5.605, 7.689, 8.582], [8.405, 0.324, 10.602], [4.249, 7.608, 4.552], [5.164, 4.342, 0.257], [8.591, 5.025, 6.407], [11.08, 8.183, 5.936], [2.837, 10.24, 7.464], [5.323, 12.244, 3.816], [7.933, 11.807, 8.481], [6.976, 1.41, 7.524], [9.329, 3.454, 9.214], [10.512, 10.254, 10.659], [11.826, 10.662, 4.09], [8.419, 9.879, 11.841], [11.373, 2.661, 9.971], [2.903, 4.938, 7.129], [4.966, 2.313, 3.661], [6.749, 6.107, 5.464], [10.075, 8.619, 3.035], [7.532, 8.299, 4.759], [8.439, 11.961, 0.473], [10.229, 2.498, 0.538], [2.545, 5.247, 9.489], [6.615, 5.687, 1.608], [10.234, 7.262, 0.361], [8.947, 1.526, 3.613], [10.45, 0.124, 4.964], [8.928, 2.742, 7.002], [7.222, 9.42, 8.16], [4.854, 4.463, 10.238], [3.716, 0.765, 8.056], [4.766, 6.514, 6.67], [0.771, 12.192, 8.856], [11.124, 2.113, 6.113], [11.474, 5.74, 8.203], [0.933, 10.209, 12.013], [8.685, 4.611, 0.994]]}}, "structure_relaxed_by_dft": {"cubic_cell_side_angstrom": 12.377, "positions_angstrom": {"C": [[4.597, 0.065, 10.622], [3.666, 11.89, 3.044], [0.829, 1.524, 1.233], [1.79, 10.593, 5.989], [11.04, 7.371, 1.976], [11.731, 9.202, 11.338], [0.839, 10.094, 1.514], [12.256, 10.727, 2.226], [8.619, 3.053, 0.086], [8.58, 8.253, 0.289], [2.123, 6.86, 10.371], [4.768, 0.989, 9.636], [2.539, 9.736, 11.111], [0.903, 10.678, 5.147], [2.622, 11.675, 8.582], [11.417, 1.727, 11.691], [11.32, 7.806, 11.16], [0.524, 1.525, 12.114]], "H": [[6.201, 3.072, 4.449], [2.518, 6.753, 11.393], [7.16, 9.777, 10.955], [1.118, 2.338, 11.665], [5.188, 0.111, 11.54], [11.524, 11.304, 1.649], [4.87, 9.113, 10.298], [8.169, 2.123, 4.79], [1.935, 4.055, 0.686], [2.753, 6.207, 1.261], [1.893, 1.324, 1.391], [11.032, 6.381, 2.454], [2.96, 0.323, 2.843], [0.607, 2.497, 1.683], [3.18, 11.158, 3.693], [12.078, 7.709, 1.919], [9.962, 9.873, 2.229], [1.15, 7.993, 5.316], [2.26, 2.129, 5.861], [0.262, 0.762, 1.774], [3.921, 11.391, 2.102], [6.374, 8.9, 1.757], [3.264, 9.401, 11.873], [4.487, 1.444, 0.988], [1.467, 7.484, 3.0], [1.587, 9.495, 2.042]], "N": [[8.428, 8.056, 3.244], [2.0, 8.869, 8.166], [12.316, 7.117, 8.604], [11.014, 9.082, 4.397], [4.447, 8.513, 9.593], [9.358, 5.795, 0.006]], "Si": [[10.361, 0.096, 11.661], [0.256, 8.618, 7.793], [11.416, 10.556, 8.499], [2.73, 8.472, 9.738], [0.323, 4.455, 9.843], [3.084, 4.749, 1.343], [9.674, 11.236, 6.944], [9.725, 7.704, 9.769], [10.189, 3.389, 2.733], [1.733, 4.934, 4.984], [3.507, 4.211, 3.604], [7.489, 7.907, 1.748], [5.548, 9.586, 4.419], [0.254, 6.726, 10.319], [7.911, 2.542, 10.836], [8.869, 5.638, 8.717], [1.967, 7.192, 4.37], [8.223, 6.859, 11.419], [11.802, 3.963, 4.672], [5.184, 10.258, 6.626], [6.719, 6.014, 9.85], [3.03, 11.463, 10.433], [2.425, 2.551, 7.296], [5.94, 2.442, 9.535], [0.205, 1.861, 8.003], [5.352, 5.716, 3.663], [5.609, 2.347, 1.424], [10.754, 5.746, 5.842], [5.315, 0.198, 6.309], [8.84, 9.073, 6.512], [7.149, 0.705, 2.239], [1.032, 12.325, 11.217], [5.675, 7.741, 8.645], [8.311, 0.301, 10.624], [4.267, 7.619, 4.62], [5.139, 4.383, 0.251], [8.598, 5.005, 6.452], [11.019, 8.171, 5.921], [2.876, 10.231, 7.433], [5.248, 0.158, 3.865], [7.91, 11.792, 8.491], [6.982, 1.414, 7.533], [9.351, 3.369, 9.219], [10.429, 10.351, 10.701], [11.81, 10.642, 4.073], [8.372, 9.884, 11.83], [11.392, 2.603, 9.97], [2.966, 4.907, 7.12], [5.052, 2.508, 3.68], [6.778, 6.065, 5.478], [10.065, 8.604, 2.996], [7.504, 8.267, 4.745], [8.372, 11.938, 0.507], [10.267, 2.583, 0.527], [2.599, 5.227, 9.456], [6.589, 5.691, 1.641], [10.224, 7.28, 0.32], [8.917, 1.509, 3.645], [10.434, 0.092, 4.974], [8.948, 2.71, 6.996], [7.02, 9.562, 7.962], [4.896, 4.465, 10.226], [3.72, 0.754, 8.059], [4.826, 6.521, 6.715], [0.772, 12.142, 8.873], [11.139, 2.082, 6.099], [11.61, 5.632, 8.08], [0.866, 10.118, 11.971], [8.647, 4.593, 1.089]]}}, "notes_on_the_results": {"known_limit": "A later test found that the cells of amorphous Si₅₈H₂₂C₁₅N₅ at 1.983 g/cm³ (a packing of 85) have partly unmixed. On average, Si is 81% of the atoms in a cell's richer half and 41% in the other, where a random mix would give about 66% and 51%. The means over the cells may therefore depend on their size, and needn't be a uniform film's. "}, "run_times": ["melt and quenches on learned NEPs in LAMMPS, and an anneal on PET-MAD-S 1.6, 6 runs (117 to 119 atoms): 3,050 to 3,279 s each on 4 vCPUs (Intel Xeon).", "r²SCAN+rVV10 relaxation in VASP, 6 runs (117 to 119 atoms): 724 to 2,940 s each on 16 vCPUs (AMD EPYC).", "r²SCAN response to a field in VASP, 2 runs (119 atoms): 3,110 to 3,461 s each on 16 vCPUs (AMD EPYC).", "r²SCAN+rVV10 force constants in VASP (119 atoms): 1,026 s on 16 vCPUs (AMD EPYC).", "r²SCAN+rVV10 elastic constants in VASP, 6 runs (117 to 119 atoms): 1,051 to 4,948 s each on 16 vCPUs (AMD EPYC).", "HSE06 levels in VASP, 4 runs (117 to 119 atoms): 102 to 364 s each on 16 vCPUs (AMD EPYC, Intel Xeon).", "r²SCAN optical spectrum in VASP, 4 runs (117 to 119 atoms): 715 to 1,388 s each on 16 vCPUs (AMD EPYC).", "r²SCAN+rVV10 force constants in VASP, with no result: 588 s on 16 vCPUs (AMD EPYC).", "r²SCAN response to a field in VASP, with no result, 2 runs: 80 to 121 s each on 16 vCPUs (AMD EPYC, Intel Xeon)."]}